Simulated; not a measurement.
{"formula": "EuGa2Se4", "space_group": "Fddd", "property": "the band gap in LAK, TASK, mTASK or HLE17, semilocal stand-ins for a hybrid", "method": {"name": "a meta-GGA made for gaps, starting from the crystal as relaxed in r²SCAN+rVV10", "program": "VASP 6.6.1", "settings": {"functional": "mTASK"}, "in_general": "Each meta-GGA is self-consistent on the ground state's structure and magnetic order, without spin–orbit coupling. Against measured gaps, our mean signed errors for s–p semiconductors and for insulators over 4.5 eV were: TASK +0.1 and −0.5 eV, mTASK +0.4 and +0.5, LAK −0.2 and −2.4, HLE17 −0.3 and −1.7, and r²SCAN −0.6 and −2.5. All were low for oxides with empty d shells, and TASK averaged −0.7 in oxides and fluorides. VASP gives the levels, and our own scripts find the band edges. Any check in GPAW calls Libxc through a wrapper of our own for LAK and HLE17, and makes some of its PAW files afresh."}, "structure": {"origin_choice": 2, "cell": {"a": 12.751, "b": 21.216, "c": 21.424}, "sites": [["Eu", "8a", 0.125, 0.125, 0.125], ["Eu", "8b", 0.125, 0.125, 0.625], ["Eu", "16g", 0.125, 0.125, 0.373], ["Ga", "32h", 0.084, 0.3045, 0.2497], ["Ga", "32h", 0.1235, 0.2608, 0.7506], ["Se", "32h", 0.0013, 0.2501, 0.3362], ["Se", "32h", 0.0014, 0.2503, 0.6643], ["Se", "32h", -0.0005, 0.3429, 0.4988], ["Se", "32h", 0.015, 0.0823, 0.7512]], "relaxed_in": "r²SCAN+rVV10", "starting_structure": "a measured one from the Crystallography Open Database"}, "values": {"band_gap_in_mTASK_in_eV": null, "excess_of_the_least_direct_gap_over_the_band_gap_in_mTASK_in_eV": null}, "notes_on_the_results": {"notes": ["Band gap in mTASK, by VASP, on the structure and in the magnetic order that r²SCAN+rVV10 gave: not settled, since the electrons did not reach self-consistency. VASP's last run ended with a residual of 0.299 in the density, where under 0.02 is needed."]}, "run_times": {"this_calculation": ["VASP, mTASK ground state and band-edge search, including its r²SCAN start, with its SCF unconverged (56 atoms, 16 k-points, spin-polarised): 12 h on 60 vCPUs (Intel Xeon)."]}}